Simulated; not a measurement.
{"step": "Ta(N(CH3)2)(NH)* → Ta(N(CH3)2)N* + H*", "face": "ε-TaN(10-11)", "about": "Part of a network of reactions for the thermal atomic layer deposition of TaN on itself. The slab was cut from the crystal at rev-vdW-DF2's lattice (a = 5.210, c = 2.913 Å), and is 9.2 Å thick, with its lowest 58% of atoms held and N outermost. In rev-vdW-DF2 it had the lowest surface energy of 12 endings with the film's own formula, of 4 low-index faces that aren't polar, each in its smallest cell. In rev-vdW-DF2's tests of this slab with Cl, CO and an adatom, a finer k-mesh than the energies' moved an energy of adsorption by up to 0.02 eV (0.7%), a wider cell (where the site was the same) by 0.006 eV (0.3%), and more held layers by 0.03 eV (1.1%), where the percentages are of those energies' mean size. Vibrations are taken on a rigid slab, so by the reduced mass the stretch of a bond to one of its N, other than H's, can be a quarter or more too low. The film is taken to be this form of the crystal, though it may grow in another, or be amorphous.", "method": "Plane-wave PAW DFT in our DFT code. rev-vdW-DF2 made the structures and vibrations, from starts that learned potentials proposed, and r²SCAN+rVV10, optB88-vdW and RPBE are single points on those structures. optB88-vdW is close kin to rev-vdW-DF2, so their agreement shows little, and RPBE has no dispersion, so it binds large fragments too weakly. A star marks what is adsorbed. Each fragment is alone in its cell on a clean face, where a film that grows is crowded and rough. Energies are electronic, with no zero-point energy unless they say so. The slab is Ta48N48, with its lowest 56 atoms held, in a cell of 1.12 nm² by 27.5 Å, with a dipole correction. Its k-mesh is 2×2 shifted for structures and 3×3 shifted for energies, which are extrapolated from a Gaussian smearing of 0.2 eV. Each energy had a search for lower electronic states. rev-vdW-DF2's also tested for a magnet, and the other methods have spin only where it found one. Wavenumbers are with the slab held still, so by the reduced mass the stretch of a bond to one of its atoms is too low, by up to about half where that atom is much the lighter. Reactants and products are each at their lowest found, and apart, from runs that aren't among those timed here. Atoms count as bonded within 1.22 times the sum of their covalent radii plus 0.1 Å, and hollows of different stacking aren't told apart.", "search": "The learned potential PET-MAD began 18 scans and 40 guesses with the bonds half made, and refined the lowest, which it also tried at 24 other places. Another learned potential climbed from 32 copies of the lowest tops. DFT tried 4 of the lowest paths, and a lower one may exist. Moves between sites and conformers are taken to be faster than the step. One calculator jumped between all these structures, which is the likely cause of any warning on its trajectory's energy.", "known_errors": ["Against 15 barriers of small molecules on Ru, Rh, Ir and NiAl, derived from measurements (three are those of functionals that match molecular beams, one of them RPBE), the mean absolute error was 0.41 eV (46% of the mean size) in rev-vdW-DF2, 0.50 (55%) in r²SCAN+rVV10, 0.35 (39%) in optB88-vdW and 0.16 (18%) in RPBE. On average rev-vdW-DF2 put the 7 from the gas 0.56 eV (77%) too low, the 5 splittings on the surface 0.29 eV (31%) too low and the 3 recombinations 0.28 eV (22%) too high. In rev-vdW-DF2, 29 differences between them of over 0.2 eV (0.87 on average) were 58% off, and 86% had the right sign. So rev-vdW-DF2 missed our pass mark (0.2 eV and 25%, with differences under 50% off and 85% right in sign). RPBE met it. Trends between faces are barely tested. No measured case had a halogen, a precursor or a large ligand, or was on Mo or a silicide.", "In all 26 whole reactions that were checked against tabulated enthalpies (of metal halides, carbonyls and RuO₄), all four methods put the way from the gaseous precursor to the film too far uphill, by a mean 1.6 to 1.9 eV a molecule (47% to 57% of the mean size). Their spread doesn't show this error, and how it's shared among the steps is unknown.", "A random 162 steps were searched again on PET-MAD alone, about three times as hard and from another seed. In rev-vdW-DF2 its top was over 0.1 eV lower (about 14% of a typical barrier) in 24, and that much higher in 11. Only 10 of the lower ones were converged saddles that lead to the products, and those were at most 0.5 eV lower.", "As a test of the program alone, VASP made r²SCAN+rVV10 single points on the same structures for 1099 steps of smaller fragments without spin. Its barriers differed from our DFT code's by a mean 0.004 eV (0.6% of their mean size), and by at most 0.03."], "outcome": "The top is a saddle that was converged on DFT's forces, with a negative curvature along its mode. DFT relaxations from its two sides gave the structures before and after it. Those could stop at 0.05 eV/Å, so either may be a shelf and no true minimum.", "top_above_the_reactants_eV": {"rev-vdW-DF2": 0.7, "r²SCAN+rVV10": 0.75, "optB88-vdW": 0.8, "RPBE": 0.42, "range": "0.38 eV, 57% of their mean size (0.10 eV without RPBE)"}, "reaction_energy_eV": {"rev-vdW-DF2": -0.8, "r²SCAN+rVV10": -0.83, "optB88-vdW": -0.77, "RPBE": -1.06, "range": "0.29 eV, 34% of their mean size (0.06 eV without RPBE)", "signs": "agree"}, "rates": {"about": "By transition-state theory, at kT/h over the highest in free energy of the top and the two sides, with no tunnelling, diffusion or count of equivalent paths. Where two fragments meet, a constant is per site, and is to be multiplied by both coverages. The adsorbate's atoms vibrate harmonically on a rigid slab, with imaginary modes and those under 50 cm⁻¹ raised to that, which understates the entropy of what is loosely bound.", "°C": [200, 300, 400], "forward": {"rev-vdW-DF2_zero_point_change_to_the_top_eV": -0.13, "rev-vdW-DF2_prefactor_over_the_top_at_300_°C_per_s": "6.1e+13", "log10_rate_constant_per_s": {"rev-vdW-DF2": [7.7, 8.8, 9.6], "r²SCAN+rVV10": [7.2, 8.4, 9.2], "optB88-vdW": [6.6, 7.9, 8.9], "RPBE": [10.7, 11.3, 11.7], "range": [4.1, 3.4, 2.8], "range_without_RPBE": [1.1, 0.9, 0.7]}}, "backward": {"rev-vdW-DF2_zero_point_change_to_the_top_eV": -0.06, "rev-vdW-DF2_prefactor_over_the_top_at_300_°C_per_s": "1.4e+13", "log10_rate_constant_per_s": {"rev-vdW-DF2": [-2.3, 0.5, 2.4], "r²SCAN+rVV10": [-3.0, -0.2, 1.9], "optB88-vdW": [-3.0, -0.1, 1.9], "RPBE": [-2.0, 0.7, 2.6], "range": [1.0, 0.9, 0.7], "range_without_RPBE": [0.7, 0.7, 0.5]}}}, "in_rev-vdW-DF2": {"apart": {"Ta(N(CH3)2)(NH)*": "Ta to 1 N and 4 Ta; N to 1 Ta (×2)", "Ta(N(CH3)2)N*": "Ta to 2 N and 4 Ta; N to 2 Ta", "H*": "H to 2 Ta"}, "along_the_path": {"before": {"eV_against_the_top_on_the_structures_mesh": -0.47, "parting_N11–H12_Å": 1.02, "bonded": "Ta to 2 N and 4 Ta; N to 2 Ta"}, "top": {"eV_against_the_top_on_the_structures_mesh": 0.0, "parting_N11–H12_Å": 1.3, "bonded": "Ta to 2 N and 4 Ta; N to 2 Ta; H to 1 Ta"}, "after": {"eV_against_the_top_on_the_structures_mesh": -1.09, "parting_N11–H12_Å": 2.36, "bonded": "Ta to 2 N and 4 Ta; N to 2 Ta; H to 2 Ta"}}, "at_the_top": {"bonds_to_the_slab_Å": {"Ta1–N(s)": [2.0, 2.07], "Ta1–Ta(s)": [2.88, 2.99, 3.03, 3.51], "N11–Ta(s)": [2.26, 2.3], "H12–Ta(s)": [1.98]}, "own_bonds_Å": {"Ta1–N6": 2.0, "C2–N6": 1.46, "N6–C7": 1.46, "Ta1–N11": 1.92, "N11–H12": 1.3}, "bader_charge_e": 0.24, "bader_charges_e": {"Ta1": 2.07, "C2": 0.33, "N6": -1.18, "C7": 0.33, "N11": -1.34}, "work_function_eV": {"clean": 4.28, "with_it": 3.63}, "d_band_centre_of_the_bonded_atoms_when_clean_eV": 0.95, "largest_move_of_a_slab_atom_Å": 0.2, "wavenumbers_cm-1": "1264i 38 49 74 105 150 159 200 210 231 285 303 305 411 535 679 913 943 1039 1062 1115 1132 1241 1387 1411 1419 1429 1433 1435 1457 2879 2889 2931 2937 2960 2999", "structure_Å": "Ta1 0.00 0.00 1.04; C2 0.96 1.29 3.63; H3 1.85 0.73 3.30; H4 0.70 0.95 4.65; H5 1.24 2.36 3.69; N6 -0.15 1.10 2.71; C7 -1.34 1.82 3.11; H8 -1.66 1.52 4.13; H9 -1.16 2.91 3.11; H10 -2.17 1.62 2.42; N11 1.43 -1.27 0.87; H12 2.67 -1.47 0.54; Ta(s) -1.68 0.31 -1.27; Ta(s) 0.28 2.93 -0.87; Ta(s) 0.35 -2.40 -0.78; N(s) 0.40 0.89 -0.78; Ta(s) 2.55 0.20 -0.51; N(s) -1.25 -1.29 0.18"}}, "run_times": ["a search for a fragment's poses with the learned potential PET-MAD (108 atoms): 855 s on 16 vCPUs (AMD EPYC).", "a search for a step's saddles with the learned potential PET-MAD (108 atoms): 1,475 s on 16 vCPUs (Intel Xeon).", "rev-vdW-DF2 search for a saddle and its ends in our DFT code, with the learned potential PET-MAD choosing the steps, 2 runs (108 atoms): 1,352 to 2,420 s each on 16 vCPUs (AMD EPYC, Intel Xeon).", "rev-vdW-DF2 relaxation of a slab in our DFT code (96 atoms): 72 s on 16 vCPUs (AMD EPYC).", "rev-vdW-DF2 single point on a slab in our DFT code, with a search for lower electronic states, 3 runs (96 to 108 atoms): 88 to 1,545 s each on 16 vCPUs (AMD EPYC, Intel Xeon).", "r²SCAN+rVV10 single point on a slab in our DFT code, with a search for lower electronic states, 2 runs (96 to 108 atoms): 280 to 730 s each on 16 vCPUs (AMD EPYC, Intel Xeon).", "optB88-vdW single point on a slab in our DFT code, with a search for lower electronic states, 2 runs (96 to 108 atoms): 127 to 404 s each on 16 vCPUs (Intel Xeon).", "RPBE single point on a slab in our DFT code, with a search for lower electronic states, 2 runs (96 to 108 atoms): 99 to 103 s each on 16 vCPUs (AMD EPYC, Intel Xeon).", "searches for saddles and their ends with a learned potential, and not DFT (108 atoms): 22 s on one shared H100.", "rev-vdW-DF2 force constants of an adsorbate by finite differences in our DFT code, 2 runs (108 atoms): 1,018 to 2,150 s each on 16 vCPUs (AMD EPYC, Intel Xeon)."]}